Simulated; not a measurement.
{"formula": "La2MnRu2", "space_group": "Immm", "property": "magnetic ground state among collinear orders", "method": {"name": "r²SCAN", "program": "dft", "known_error": "On metals of V to Ni other than oxides and halides in our tests, it told rightly whether a magnet has a net moment or is an antiferromagnet in 82 of 96, made strong magnets' net moments 14% too large on average, and gave moments to 13 of 22 that have no magnetic order. Its competing phases and elements may have used any of our builds. Put on one zero, their energies agreed within 0.13 meV per atom in nine of ten, but about one magnetic run in fifty ended in another state."}, "notes": ["The moments are spins alone, and a site's is that within a sphere whose radius is about 0.4 of its atom's shortest bond.", "Plain r²SCAN's moments in the antiferromagnetic metals that we tested were about right where the measured ones are large, but 1 to 2 μB too high where those are about 2 μB or less. Plain r²SCAN also gives moments, small or large, to many metals that have no magnetic order."], "caution": "Some of these results are doubtful; see the notes after them.", "structure": {"cell": {"a": 4.176, "b": 6.015, "c": 8.665}, "sites": [["La", "4i", 0, 0, 0.2989], ["Mn", "2b", 0, 0.5, 0.5], ["Ru", "4g", 0, 0.2542, 0]], "relaxed_in": "r²SCAN", "starting_structure": "a calculated one from the Alexandria database"}, "values": {"magnetic_order": "antiferromagnetic", "kind_of_order_is_decided_in_this_method": true, "net_moment_μB_per_formula_unit": 0.0, "site_moments_μB": {"La": [0.08, -0.08], "Mn": [3.78, -3.78]}, "list_of_orders": [{"order": "the ground state's order (spins opposed in all of the Mn–Mn pairs at 4.16 Å, half at 5.69 Å and none at 6.03 Å)", "energy_meV_per_magnetic_atom": -69}, {"order": "spins opposed in all of the Mn–Mn pairs at 4.16 Å, half at 5.69 Å and all at 6.03 Å", "energy_meV_per_magnetic_atom": -45}, {"order": "spins opposed in none of the Mn–Mn pairs at 4.16 Å, half at 5.69 Å and all at 6.03 Å", "energy_meV_per_magnetic_atom": -11.9}, {"order": "spins opposed in none of the Mn–Mn pairs at 4.16 Å, all at 5.69 Å and none at 6.03 Å", "energy_meV_per_magnetic_atom": -6.2}, {"order": "parallel spins", "energy_meV_per_magnetic_atom": 0}]}, "ground_state": {"method": "r²SCAN", "program": "dft", "energy_above_hull_meV_per_atom": 52}, "notes_on_the_results": {"notes": ["By their coarse meshes of k-points, the list's energies can be several meV off.", "Spins are opposed in all of the Mn–Mn pairs at 4.18 Å and in half at 5.67 Å. The spins form alternating (101) layers, 3.8 Å apart.", "This is the lowest state found from five collinear starts. The list's distances and energies, per Mn, are from rougher runs with fewer k-points, on the structure relaxed from parallel spins. With the two compared states relaxed and with the full k-points, this state lies 68 meV per Mn below parallel spins.", "By our own fit to the orders' energies, the couplings compete. So a non-collinear order, which this search leaves out, may be lower."]}}